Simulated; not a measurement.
{"material": "RuAl on ZnO(0001)", "family": "contacts to zinc oxide and gallium oxide", "design": {"semiconductor": "ZnO", "face": "(0001)", "contact": "RuAl"}, "name": "RuAl on ZnO(0001)", "semiconductor": "ZnO", "semiconductor_face": "(0001)", "contact": "RuAl", "contact_structure": "CsCl type", "contact_space_group": "Pm-3m", "spin": "none, so any magnetic order is left out", "terminating_element": null, "segregated_element": null, "method": "Periodic cells of alternating semiconductor and contact, each with two interfaces and its own orientation of the contact, which takes the strain. The learned potential PET-MAD chose each cell's endings and arrangement. Our DFT code then relaxed all but the semiconductor's middle in r²SCAN (PAW, 480 eV). A barrier joins r²SCAN's Fermi level to the bulk's HSE06 band edges through the electrostatic potential in that middle, with spin–orbit coupling in the valence edge. It is the named face's, and the interface energy is the mean of that face's and the opposite one's. The interface energy is against the bulk semiconductor and the strained contact, whose strain energy is the learned potential's, at the chemical potentials given, which are in the middle of any range that is left free, and against the pure element for any added atoms. That with no reservoir has each cell at the potentials that favour it least, of those that the two crystals allow. A relaxation has settled once its forces are under 0.12 eV/Å and the next step promises under 0.03 eV, or once they are under 0.35 eV/Å and two steps have gained under 0.03 eV.", "check_against_measurements": {"summary": "This method failed its comparison with measurements on such contacts. Against published electron barriers of 28 contacts on ZnO and β-Ga₂O₃, it was 0.57 eV off (root mean square), and 0.28 eV too low on average. The difference between two contacts was 0.75 eV off, which is worse than the 0.25 eV of predicting none, as it makes barriers vary with the metal far more than measured ones do. Compounds and interface energies are unchecked. That comparison came before the search was made to favour stoichiometric faces, and a rerun of most of its cases was still worse than predicting none. The calculated gaps of ZnO and β-Ga₂O₃ are only 2.50 and 4.19 eV, against a measured 3.35 (as quoted in Allen's thesis, University of Canterbury, 2008) and 4.88 (as quoted by Mock et al., Physical Review B 96, 245205, 2017), so hole barriers are probably too low. So these values are this method's, and aren't known to be a real contact's.", "properties": {}}, "notes": ["on this polar face the barrier is rough, as the potential's slope in the semiconductor's middle is followed in a straight line to the face", "every interface is clean and at 0 K; the search lets the outer 3 to 4 Å of each crystal mix, which for a reactive metal can take up most or all of the contact, as that may be only 11 Å thick", "the search is short and can miss the lowest arrangement, and the barriers have no image lowering or band bending", "the k-mesh is shifted to leave out the zone's centre, so states at a band's very edge aren't sampled; a negative barrier means that the Fermi level lies in the band, and its size is rough", "VASP supplied the band edges' small steps from the k-mesh to the true extrema, and the spin–orbit shift", "in choosing the cells, any more or less O than a stoichiometric face has was priced at whichever end of the semiconductor's range of chemical potentials favours it least", "the search could add or remove outer atoms, so the element that meets the contact needn't be the one that usually ends this face"], "caution": "Some of these results are doubtful; see the notes after them.", "electron_barrier_eV": -0.63, "hole_barrier_eV": 3.13, "hse06_band_gap_eV": 2.5, "interface_energy_J_per_m2": 0.46, "interface_energy_with_no_reservoir_J_per_m2": 1.41, "values_are": "means over the cells", "cells_without_a_result": 0, "barrier_standard_error_eV": 0.27, "barrier_standard_error_is": "from the 0.27 eV by which such a contact's cells usually scatter", "chemical_potentials_against_the_elements_eV": {"Zn": -1.64, "O": -1.64, "Ru": -0.71, "Al": -0.71}, "cells": [{"contact_face": "(111)", "contact_strains_percent": [1.6, 1.6], "area_angstrom2": 63.6, "formula": "Al34O63Ru28Zn61", "electron_barrier_eV": -0.63, "hole_barrier_eV": 3.13, "interface_energy_J_per_m2": 0.46, "rough_electron_barrier_at_the_opposite_face_eV": -0.12, "depth_of_the_deepest_atom_whose_bonding_differs_from_the_bulks_angstrom": 5.2, "k_mesh": [4, 4, 1], "largest_force_eV_per_angstrom": 0.043, "relaxation_settled": true, "thickest_mixed_layer_angstrom": 3.4, "contact_atoms": 62, "contact_atoms_over_3.6_angstrom_from_the_semiconductors": 33, "structure_from_the_learned_potential": {"lattice_angstrom": [[-1.619, 8.415, 0.0], [-6.478, -5.61, 0.0], [2.096, 3.153, 36.976]], "species": ["Ru", "Ru", "Ru", "Ru", "Al", "Al", "Al", "Al", "Ru", "Ru", "Ru", "Ru", "Al", "Al", "Zn", "Al", "O", "O", "O", "O", "O", "O", "O", "Zn", "Zn", "Zn", "Zn", "Zn", "Zn", "Al", "O", "O", "O", "O", "O", "O", "O", "Zn", "Zn", "Zn", "Zn", "Zn", "Zn", "Zn", "O", "O", "O", "O", "O", "O", "O", "Zn", "Zn", "Zn", "Zn", "Zn", "Zn", "Zn", "O", "O", "O", "O", "O", "O", "O", "Zn", "Zn", "Zn", "Zn", "Zn", "Zn", "Zn", "O", "O", "O", "O", "O", "O", "O", "Zn", "Zn", "Zn", "Zn", "Zn", "Zn", "Zn", "O", "O", "O", "O", "O", "O", "O", "Zn", "Zn", "Zn", "Zn", "Zn", "Zn", "Zn", "O", "O", "O", "O", "O", "O", "O", "Zn", "Zn", "Zn", "Zn", "Zn", "Zn", "Zn", "Zn", "Zn", "Zn", "O", "Zn", "O", "O", "O", "Zn", "Zn", "O", "Zn", "O", "Al", "O", "Zn", "O", "O", "O", "O", "Al", "O", "Al", "O", "Al", "Zn", "O", "Zn", "Zn", "Al", "Zn", "Al", "Ru", "Ru", "Ru", "Ru", "Al", "Al", "Al", "Al", "Ru", "Ru", "Ru", "Ru", "Al", "Al", "Al", "Al", "Ru", "Ru", "Ru", "Ru", "Al", "Al", "Al", "Al", "Ru", "Ru", "Ru", "Ru", "Al", "Al", "Al", "Al", "Ru", "Ru", "Ru", "Ru", "Al", "Al", "Al", "Al"], "cartesian_positions_angstrom": [[-0.471, -0.183, -14.913], [-3.733, -2.943, -14.919], [-1.293, 4.051, -14.88], [-4.511, 1.254, -14.771], [-6.116, -3.451, -14.138], [-3.716, 3.628, -14.067], [-2.884, -0.661, -14.064], [-7.023, 0.788, -14.042], [-2.042, 1.679, -13.33], [-5.368, -1.019, -13.282], [-6.13, 3.12, -13.244], [-3.032, 5.936, -13.003], [-0.416, -0.137, -12.48], [-3.945, -2.877, -12.476], [-1.27, 3.945, -12.433], [-4.29, 1.183, -12.221], [-4.794, 2.495, -10.902], [-3.417, 0.193, -10.796], [-4.604, -2.891, -10.748], [-0.13, 0.045, -10.691], [-1.51, 3.113, -10.524], [-3.084, 5.491, -10.544], [-6.64, -0.052, -10.446], [-1.847, -0.986, -10.244], [-4.93, -0.966, -10.203], [-6.382, -3.66, -10.183], [-6.555, 1.868, -10.164], [-4.688, 4.38, -10.126], [-3.019, 1.952, -9.984], [-1.608, 4.778, -9.872], [-1.671, -0.932, -8.249], [-6.458, -3.727, -8.207], [-4.85, -0.963, -8.202], [-4.833, 4.607, -8.186], [-6.487, 1.901, -8.182], [-1.637, 4.703, -8.106], [-3.199, 1.892, -8.074], [-0.045, -0.001, -7.569], [-4.825, -2.829, -7.54], [-3.26, -0.017, -7.511], [-6.409, 0.038, -7.511], [-3.307, 5.658, -7.49], [-4.873, 2.774, -7.46], [-1.554, 2.793, -7.442], [-4.85, -2.808, -5.573], [-6.473, 0.005, -5.558], [-3.245, -0.002, -5.553], [-4.863, 2.8, -5.516], [-0.012, 0.001, -5.592], [-1.605, 2.812, -5.508], [-3.244, 5.62, -5.546], [-6.457, -3.753, -4.895], [-1.618, 4.691, -4.894], [-4.861, -0.945, -4.896], [-6.5, 1.873, -4.896], [-1.62, -0.922, -4.893], [-3.236, 1.864, -4.891], [-4.86, 4.675, -4.889], [-6.478, -3.74, -2.929], [-1.619, 4.675, -2.929], [-4.858, -0.935, -2.929], [-6.478, 1.87, -2.929], [-1.619, -0.935, -2.929], [-3.239, 1.87, -2.929], [-4.858, 4.675, -2.929], [-4.858, -2.805, -2.296], [-6.478, 0.0, -2.296], [-3.239, 0.0, -2.296], [-4.858, 2.805, -2.296], [0.0, 0.0, -2.296], [-1.619, 2.805, -2.296], [-3.239, 5.61, -2.296], [-4.858, -2.805, -0.316], [-6.478, 0.0, -0.316], [-3.239, 0.0, -0.316], [-4.858, 2.805, -0.316], [0.0, 0.0, -0.316], [-1.619, 2.805, -0.316], [-3.239, 5.61, -0.316], [-6.478, -3.74, 0.316], [-1.619, 4.675, 0.316], [-4.858, -0.935, 0.316], [-6.478, 1.87, 0.316], [-1.619, -0.935, 0.316], [-3.239, 1.87, 0.316], [-4.858, 4.675, 0.316], [-6.478, -3.74, 2.296], [-1.619, 4.675, 2.296], [-4.858, -0.935, 2.296], [-6.478, 1.87, 2.296], [-1.619, -0.935, 2.296], [-3.239, 1.87, 2.296], [-4.858, 4.675, 2.296], [-4.858, -2.805, 2.929], [-6.478, 0.0, 2.929], [-3.239, 0.0, 2.929], [-4.858, 2.805, 2.929], [0.0, 0.0, 2.929], [-1.619, 2.805, 2.929], [-3.239, 5.61, 2.929], [-4.806, -2.766, 4.925], [-6.452, -0.056, 4.969], [-3.29, -0.009, 4.916], [-4.825, 2.79, 4.945], [-0.014, 0.036, 4.905], [-1.637, 2.823, 4.92], [-3.287, 5.6, 4.923], [-6.44, -3.686, 5.451], [-1.664, 4.679, 5.561], [-4.799, -0.956, 5.789], [-6.486, 1.869, 5.376], [-1.65, -0.909, 5.454], [-3.208, 1.824, 5.542], [-4.903, 4.639, 5.58], [-5.179, -2.098, 8.127], [-4.802, 2.384, 7.956], [-1.608, 3.122, 7.767], [-1.59, -0.966, 7.432], [-3.03, 5.497, 7.669], [-6.46, -3.526, 7.422], [-3.041, 1.738, 7.59], [-4.771, 4.426, 7.635], [-7.004, 0.065, 7.642], [-0.048, 0.194, 7.906], [-6.561, 1.884, 7.405], [-3.272, -0.234, 8.246], [-6.762, -1.199, 9.022], [-4.882, 4.575, 9.441], [-3.505, 5.622, 9.668], [-6.211, 2.263, 11.374], [-4.76, 2.85, 9.948], [-4.861, -3.25, 9.912], [-7.715, 0.663, 10.911], [-1.937, 8.545, 9.845], [-6.91, -0.932, 10.743], [-2.883, -0.286, 10.381], [-1.317, -1.29, 10.468], [-7.463, -2.701, 10.988], [-6.254, -4.093, 10.743], [-3.248, 2.295, 11.135], [-5.366, -0.748, 11.626], [-1.672, 6.743, 12.805], [-4.47, -2.677, 12.019], [-3.647, -0.225, 12.043], [-4.615, 3.917, 12.794], [-0.985, 2.57, 12.834], [-4.102, 6.334, 13.518], [-7.232, 3.658, 13.25], [-3.295, 1.933, 13.557], [-6.471, -0.777, 13.609], [-1.513, 0.203, 14.315], [-5.74, 1.652, 14.376], [-2.438, 4.402, 14.413], [-4.888, -2.629, 14.532], [-4.028, -0.261, 15.059], [-8.088, 1.11, 15.235], [-4.85, 3.929, 15.281], [-0.84, 2.535, 15.269], [-6.464, -0.742, 16.125], [-3.246, 2.058, 16.149], [-7.298, 3.468, 16.058], [-4.056, 6.28, 16.105], [-1.62, 0.184, 16.924], [-4.863, -2.613, 16.993], [-2.437, 4.408, 16.984], [-5.676, 1.594, 16.945], [-7.3, -3.087, 17.816], [-4.048, -0.268, 17.728], [-8.104, 1.134, 17.806], [-4.863, 3.927, 17.823], [-4.055, 6.272, 18.665], [-7.292, 3.462, 18.66], [-3.247, 2.058, 18.666], [-6.483, -0.74, 18.654], [-1.62, 0.191, 19.49], [-4.864, -2.619, 19.522], [-2.435, 4.402, 19.561], [-5.679, 1.599, 19.512], [-4.86, 3.926, 20.376], [-8.101, 1.134, 20.368], [-4.055, -0.274, 20.322], [-7.291, -3.085, 20.36], [-4.044, 6.264, 21.219], [-7.296, 3.457, 21.265], [-3.243, 2.078, 21.198], [-6.49, -0.75, 21.178]]}, "structure_relaxed_in_r2scan": {"lattice_angstrom": [[-1.619, 8.415, 0.0], [-6.478, -5.61, 0.0], [2.079, 3.213, 37.06]], "species": ["Ru", "Ru", "Ru", "Ru", "Al", "Al", "Al", "Al", "Ru", "Ru", "Ru", "Ru", "Al", "Al", "Zn", "Al", "O", "O", "O", "O", "O", "O", "O", "Zn", "Zn", "Zn", "Zn", "Zn", "Zn", "Al", "O", "O", "O", "O", "O", "O", "O", "Zn", "Zn", "Zn", "Zn", "Zn", "Zn", "Zn", "O", "O", "O", "O", "O", "O", "O", "Zn", "Zn", "Zn", "Zn", "Zn", "Zn", "Zn", "O", "O", "O", "O", "O", "O", "O", "Zn", "Zn", "Zn", "Zn", "Zn", "Zn", "Zn", "O", "O", "O", "O", "O", "O", "O", "Zn", "Zn", "Zn", "Zn", "Zn", "Zn", "Zn", "O", "O", "O", "O", "O", "O", "O", "Zn", "Zn", "Zn", "Zn", "Zn", "Zn", "Zn", "O", "O", "O", "O", "O", "O", "O", "Zn", "Zn", "Zn", "Zn", "Zn", "Zn", "Zn", "Zn", "Zn", "Zn", "O", "Zn", "O", "O", "O", "Zn", "Zn", "O", "Zn", "O", "Al", "O", "Zn", "O", "O", "O", "O", "Al", "O", "Al", "O", "Al", "Zn", "O", "Zn", "Zn", "Al", "Zn", "Al", "Ru", "Ru", "Ru", "Ru", "Al", "Al", "Al", "Al", "Ru", "Ru", "Ru", "Ru", "Al", "Al", "Al", "Al", "Ru", "Ru", "Ru", "Ru", "Al", "Al", "Al", "Al", "Ru", "Ru", "Ru", "Ru", "Al", "Al", "Al", "Al", "Ru", "Ru", "Ru", "Ru", "Al", "Al", "Al", "Al"], "cartesian_positions_angstrom": [[-0.473, -0.178, -14.935], [-3.72, -2.962, -14.951], [-1.272, 4.022, -14.923], [-4.487, 1.226, -14.796], [-6.098, -3.466, -14.164], [-3.692, 3.612, -14.112], [-2.864, -0.697, -14.095], [-7.07, 0.793, -14.067], [-2.038, 1.67, -13.366], [-5.379, -0.992, -13.365], [-6.085, 3.097, -13.25], [-3.037, 5.892, -13.006], [-0.369, -0.13, -12.508], [-4.013, -2.858, -12.501], [-1.281, 3.953, -12.454], [-4.272, 1.182, -12.212], [-4.808, 2.498, -10.909], [-3.404, 0.205, -10.786], [-4.598, -2.902, -10.754], [-0.143, 0.024, -10.714], [-1.515, 3.119, -10.519], [-3.088, 5.517, -10.542], [-6.629, -0.051, -10.37], [-1.848, -0.963, -10.214], [-4.917, -0.965, -10.205], [-6.384, -3.668, -10.205], [-6.549, 1.872, -10.154], [-4.689, 4.394, -10.131], [-3.032, 1.967, -9.977], [-1.619, 4.781, -9.876], [-1.67, -0.924, -8.22], [-6.462, -3.725, -8.213], [-4.844, -0.966, -8.19], [-4.833, 4.61, -8.177], [-6.491, 1.911, -8.161], [-1.654, 4.702, -8.106], [-3.206, 1.896, -8.062], [-0.043, 0.01, -7.564], [-4.827, -2.831, -7.55], [-3.265, -0.009, -7.507], [-6.418, 0.034, -7.539], [-3.308, 5.658, -7.489], [-4.875, 2.78, -7.458], [-1.556, 2.799, -7.452], [-4.851, -2.809, -5.569], [-6.474, 0.004, -5.566], [-3.247, 0.0, -5.538], [-4.863, 2.801, -5.503], [-0.013, 0.004, -5.577], [-1.603, 2.814, -5.507], [-3.245, 5.62, -5.535], [-6.457, -3.748, -4.902], [-1.616, 4.694, -4.903], [-4.866, -0.943, -4.907], [-6.499, 1.87, -4.907], [-1.622, -0.92, -4.9], [-3.233, 1.869, -4.899], [-4.862, 4.678, -4.896], [-6.478, -3.74, -2.929], [-1.619, 4.675, -2.929], [-4.858, -0.935, -2.929], [-6.478, 1.87, -2.929], [-1.619, -0.935, -2.929], [-3.239, 1.87, -2.929], [-4.858, 4.675, -2.929], [-4.858, -2.805, -2.296], [-6.478, 0.0, -2.296], [-3.239, 0.0, -2.296], [-4.858, 2.805, -2.296], [0.0, 0.0, -2.296], [-1.619, 2.805, -2.296], [-3.239, 5.61, -2.296], [-4.858, -2.805, -0.316], [-6.478, 0.0, -0.316], [-3.239, 0.0, -0.316], [-4.858, 2.805, -0.316], [0.0, 0.0, -0.316], [-1.619, 2.805, -0.316], [-3.239, 5.61, -0.316], [-6.478, -3.74, 0.316], [-1.619, 4.675, 0.316], [-4.858, -0.935, 0.316], [-6.478, 1.87, 0.316], [-1.619, -0.935, 0.316], [-3.239, 1.87, 0.316], [-4.858, 4.675, 0.316], [-6.478, -3.74, 2.296], [-1.619, 4.675, 2.296], [-4.858, -0.935, 2.296], [-6.478, 1.87, 2.296], [-1.619, -0.935, 2.296], [-3.239, 1.87, 2.296], [-4.858, 4.675, 2.296], [-4.858, -2.805, 2.929], [-6.478, 0.0, 2.929], [-3.239, 0.0, 2.929], [-4.858, 2.805, 2.929], [0.0, 0.0, 2.929], [-1.619, 2.805, 2.929], [-3.239, 5.61, 2.929], [-4.829, -2.774, 4.912], [-6.455, -0.079, 4.965], [-3.312, -0.026, 4.902], [-4.836, 2.769, 4.928], [0.0, 0.016, 4.891], [-1.644, 2.818, 4.904], [-3.302, 5.588, 4.897], [-6.456, -3.702, 5.458], [-1.687, 4.661, 5.592], [-4.804, -0.98, 5.804], [-6.485, 1.842, 5.408], [-1.656, -0.912, 5.428], [-3.211, 1.81, 5.534], [-4.925, 4.629, 5.572], [-5.219, -2.174, 8.161], [-4.789, 2.344, 7.985], [-1.616, 2.985, 7.905], [-1.588, -0.943, 7.375], [-3.049, 5.501, 7.613], [-6.462, -3.592, 7.414], [-3.04, 1.69, 7.545], [-4.806, 4.409, 7.561], [-7.054, 0.021, 7.642], [-0.039, 0.148, 7.98], [-6.543, 1.827, 7.432], [-3.231, -0.288, 8.291], [-6.892, -1.313, 8.991], [-4.888, 4.563, 9.38], [-3.623, 5.727, 9.5], [-5.603, 2.215, 12.038], [-4.502, 2.915, 9.854], [-4.885, -3.37, 9.879], [-8.009, 0.382, 11.005], [-1.946, 8.433, 9.894], [-6.998, -1.028, 10.731], [-2.919, -0.283, 10.298], [-1.369, -1.363, 10.487], [-7.441, -2.81, 11.033], [-6.145, -4.293, 10.869], [-3.112, 2.347, 11.097], [-5.433, -0.807, 11.55], [-1.606, 6.866, 12.787], [-4.461, -2.696, 12.083], [-3.737, -0.196, 11.922], [-4.299, 4.193, 12.828], [-0.99, 2.568, 12.888], [-4.151, 6.578, 13.575], [-7.206, 3.676, 13.346], [-3.394, 1.884, 13.495], [-6.439, -0.69, 13.649], [-1.484, 0.312, 14.406], [-5.725, 1.681, 14.6], [-2.396, 4.478, 14.51], [-4.888, -2.6, 14.594], [-4.048, -0.278, 15.207], [-8.103, 1.158, 15.273], [-4.832, 3.989, 15.316], [-0.842, 2.602, 15.318], [-6.465, -0.682, 16.189], [-3.261, 2.086, 16.152], [-7.292, 3.514, 16.123], [-4.039, 6.307, 16.2], [-1.617, 0.238, 16.973], [-4.861, -2.572, 17.064], [-2.425, 4.446, 17.055], [-5.684, 1.657, 17.052], [-7.306, -3.053, 17.87], [-4.046, -0.212, 17.791], [-8.113, 1.184, 17.849], [-4.85, 3.979, 17.874], [-4.063, 6.322, 18.742], [-7.293, 3.514, 18.721], [-3.25, 2.104, 18.701], [-6.488, -0.711, 18.713], [-1.62, 0.241, 19.547], [-4.868, -2.587, 19.597], [-2.452, 4.432, 19.635], [-5.676, 1.639, 19.586], [-4.874, 3.97, 20.45], [-8.107, 1.175, 20.418], [-4.056, -0.238, 20.375], [-7.29, -3.043, 20.423], [-4.048, 6.299, 21.297], [-7.301, 3.502, 21.336], [-3.242, 2.11, 21.212], [-6.496, -0.71, 21.228]]}}], "notes_on_the_results": {"notes": ["in cell 1 one or more of the contact's atoms have at least four O neighbours, as in their oxide, which the mixed layer's thickness can miss; the barrier is that of this reacted interface", "at electron barriers under 0.37 eV the Fermi level is inside r²SCAN's own conduction band, whose electrons may hold the barrier up", "in its cell the two crystals have mixed, so the interface isn't abrupt: the barrier there is that of the mixed layer found, and not of the contact's own crystal and face, and the interface energy includes the heat of that reaction, as far as this thin cell and short search let it go", "the search could add or remove atoms at the chemical potentials given, as if from a reservoir, and the interface energy includes what that gained; had the two crystals been their only source, with pure elements left over, the same cells would give 1.41 J/m², or less if those elements reacted in turn"]}, "run_times": ["structure search with the learned potential PET-MAD, 5 runs (107 to 225 atoms): 395 to 1,229 s each on 16 vCPUs (AMD EPYC).", "r²SCAN relaxation in our DFT code (186 atoms): 309 s on 16 vCPUs (AMD EPYC).", "r²SCAN single point in our DFT code (186 atoms): 1,457 s on 16 vCPUs (Intel Xeon)."]}